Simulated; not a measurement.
{"series": "The residual resistivity of Al2La (C15) as it loses its order", "what_changes": "the long-range chemical order, and lastly the lattice", "about": "These values are gathered from the members' own records, and the series may have further members that aren't given here. A pair of members is compared in the methods that have both. The methods disagree on it if two put it in opposite orders, each by more than any stated margin, and it's otherwise too close to tell if one is within that margin. Signs are counted likewise. A percentage is null where the mean size is within the margin. Agreement between methods doesn't show that they're right.", "quantities": [{"quantity": "the residual resistivity, in µΩ·cm", "methods_and_checks": [{"for": ["an order of 0.76", "an order of 0.01"], "about": "The Kubo–Greenwood formula on plane-wave DFT in VASP, with our own extrapolation from an added scattering rate η to none, in three random supercells of about 200 sites, with their atoms at rest after relaxations by a learned potential and then PBEsol. The cells' scatter leaves a value unsure by several per cent or more, in all the methods alike, so close members' order is unsure. We didn't calculate whether a crystal would hold so much disorder. We compared about 680 of our results with about 3 defects for each 100 sites, in PBEsol, with the dilute limit by another method and program, which they needn't match exactly. In hosts with ample carriers, about 530 defects with no spin gave a median of 0.99 times that limit, with four fifths between 0.78 and 1.22 times, and all between 0.3 and 2.5. Another 70 weak scatterers, whose limit is under 5 µΩ·cm, gave 0.8 to 2.3 times, and 34 that were run with spin 0.2 to 1.9. In semimetals and other hosts with few carriers, 46 gave 0.1 to 3.3 times. That leaves out the cases that we call unresolved and ten whose guests lay in another place, and no larger amount was compared. The functionals share these errors, so their spread is no bound on them. This method narrowly passed its lab check on crystals. r²SCAN (or PBEsol, for three with moments) was off by a factor of 1.32 on average, where our limit for passing is 1.35, against the measured residual resistivities of 21 crystals with 2 to 26% of vacancies or solutes. It gave 0.6 to 1.3 times the measured value, but 3.5 times for one nitride whose perfect crystal is unstable. It put in the right order all ten pairs that differ only in amount, and whose measured values differ by over 20%. None had interstitials or exchanged atoms, and none was of NiAl, TiN, Ru, Mo, Rh or Ir."}, {"for": ["amorphous"], "about": "The Kubo–Greenwood formula on plane-wave DFT in VASP, with our own extrapolation from an added scattering rate η to none, in three glasses of about 140 atoms that a learned potential quenched, with their atoms at rest after relaxations by a learned potential and then PBEsol. The cells' scatter leaves a value unsure by several per cent or more, in all the methods alike, so close members' order is unsure. We haven't tested the size of the glass's cell, or the speed of its quench. This method missed its lab check on glasses. r²SCAN (or PBEsol, for one with moments) was off by a factor of 1.5 on average, where our limit for passing is 1.35, against the measured resistivities of 14 amorphous alloys of transition metals with Si, Al or N. It was too low for 12 of them, and sevenfold too low for the richest in Si. It also put two of Ti with Si in the wrong order, among three pairs that differ only in composition. All were of two elements, only one had N, and none had Cu, Ru, Rh, Ir, B, C, O or two transition metals."}], "members": [{"member": "an order of 0.76", "note": "It rests on only 2 of the three cells. In the relaxation up to 15% of a cell's atoms on sites moved by over 0.6 Å, so the lattice has partly rebuilt itself, and the name says only how it began.", "r²SCAN": 146.0, "PBEsol": 135.0, "LDA": 133.0}, {"member": "an order of 0.01", "note": "In the relaxation up to 86% of a cell's atoms on sites moved by over 0.6 Å, so the lattice has partly rebuilt itself, and the name says only how it began. A cell changed its shape by 8%, which a film's surroundings might not allow. A relaxation stopped early, with forces of up to 0.09 eV/Å and pressures of up to 0.1 GPa.", "r²SCAN": 164.0, "PBEsol": 151.0, "LDA": 150.0}, {"member": "amorphous", "r²SCAN": 175.0, "PBEsol": 161.0, "LDA": 160.0}], "agreement": {"margin": 2.0, "all methods": {"on_each_member's_sign": {"agree": 3, "disagree": 0}, "on_each_pair's_order": {"agree": 3, "disagree": 0}}, "PBEsol against r²SCAN": {"on_each_member's_sign": {"agree": 3, "disagree": 0}, "on_each_pair's_order": {"agree": 3, "disagree": 0}, "mean_difference": -12.7, "mean_absolute_difference_as_percent_of_the_mean_size": 7.8, "mean_absolute_difference_in_changes_between_members_as_percent_of_their_mean_size": 10.3}, "LDA against r²SCAN": {"on_each_member's_sign": {"agree": 3, "disagree": 0}, "on_each_pair's_order": {"agree": 3, "disagree": 0}, "mean_difference": -14.0, "mean_absolute_difference_as_percent_of_the_mean_size": 8.7, "mean_absolute_difference_in_changes_between_members_as_percent_of_their_mean_size": 6.9}}}]}